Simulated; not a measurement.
{"material": "Al0.67Sc0.33N with Mg on 8.33% of the cation sites and Ti on 8.33% of the cation sites, stress-free", "series": ["Wurtzites with 4 Mg on cation sites and 4 Ti on cation sites, in a cell of 48 formula units, stress-free: the host changes", "Al0.67Sc0.33N with n Mg on cation sites and n Ti on cation sites, in a cell of 48 formula units, stress-free: the number n changes", "Al0.67Sc0.33N with 4 X on cation sites and 4 Ti on cation sites, in a cell of 48 formula units, stress-free: the element X changes", "Al0.67Sc0.33N with 4 Mg on cation sites and 4 X on cation sites, in a cell of 48 formula units, stress-free: the element X changes"], "method": "Plane-wave PAW DFT in our DFT code, with static nuclei, in a neutral periodic cell of 48 formula units, Al24Sc16Ti4Mg4N48. Structures were searched with the learned potential PET-MAD, which also proposed the steps, and relaxed on r²SCAN+rVV10's forces at the k-point (¼, ¼, ¼). Values in r²SCAN, PBEsol and LDA are each relaxed again in that functional, on its own lattice, and HSE06's are single points on the r²SCAN+rVV10 structures. Energies, gaps and charges are taken on four k-points that include Γ, after a search for lower electronic states, which also tries spin in the main method, and in the others if the gap is narrow. A gap is between the last filled and the first empty level there, a defect's included. The smooth cutoff is centred at 570 eV, or 510 eV in HSE06. The cell's size and c/a are free, and it keeps its hexagonal or cubic shape. The cations are in one fixed quasi-random arrangement. Coordinations are Hoppe's effective ones, with their weighted bond lengths. The layered structure is the wurtzite's own cell, relaxed with each column's mean buckling held at zero, so it needn't be a minimum. Rock salt and zinc blende have a quasi-random arrangement of their own. Two cells' levels are lined up by the mean electrostatic potential at their N atoms. There is no vibrational, surface or interface energy.", "known_errors": ["The checks against measurements give mean differences, for r²SCAN+rVV10 unless another method is named. Our marks were set beforehand. A value's is in brackets, and changes between compositions or stresses have to be within 50% of their size, with 80% going the right way.", "The lattice constant a, against AlScN and GaScN films: 0.8% off on 13 values (mark 1%); the changes are 31% off; 9 of 9 go the right way. This met our marks.", "The ratio c/a, against AlScN, AlBN, GaScN and ZnMgO films: 0.9% off on 20 values (mark 1.5%); the changes are 33% off; 12 of 12 go the right way. This met our marks.", "The HSE06 gap, against AlScN, AlBN, AlYN and ZnMgO films: 12% off on 13 values (mark 10%); the changes are 39% off; 7 of 8 go the right way. This missed our marks.", "The dopant's share past which rock salt is lower than wurtzite, against where it first appears in films: 33% off on 4 values (mark 25%). This missed our marks. It's 49% against 35 to 40% in AlScN, 37% against 58% in ZnMgO, and 19% against 30% in AlCrN.", "Other dopants weren't checked, nor the effects of vacancies or strain.", "VASP's r²SCAN+rVV10 differs by 1% on 7 energies (of 339 meV per formula unit on average).", "In undoped crystals, on 33 energies (of 350 meV per formula unit on average), the differences from the RPA are 3% for r²SCAN+rVV10, 5% for r²SCAN, 9% for PBEsol, 6% for LDA and 4% for HSE06.", "A doped cell's stress-free phases are searched twice, the second time harder. So a lower form may remain.", "Another quasi-random arrangement of the dopants changed 36 energies between phases by 5% on average, and 27 meV per formula unit at most."], "doubts": ["Some of these results are doubtful; see the notes after them."], "energy_over_the_wurtzite_phase_meV_per_formula_unit": {"layered hexagonal (held flat)": {"r²SCAN+rVV10": 17.8, "r²SCAN": 27.9, "PBEsol": -8.1, "HSE06": 18.5, "methods_agree_on_the_sign": "no among these, but the wurtzite phase isn't kept in LDA"}, "rock salt": {"r²SCAN+rVV10": 0.4, "r²SCAN": 46.4, "PBEsol": -58.9, "HSE06": 18.0, "methods_agree_on_the_sign": "no among these, but the wurtzite phase isn't kept in LDA"}, "zinc blende": {"r²SCAN+rVV10": 121.4, "r²SCAN": 118.6, "PBEsol": 117.6, "HSE06": 122.6, "methods_agree_on_the_sign": "yes among these, but the wurtzite phase isn't kept in LDA"}}, "lowest_of_these": {"r²SCAN+rVV10": "wurtzite or rock salt (within 2 meV)", "r²SCAN": "wurtzite", "PBEsol": "rock salt", "HSE06": "wurtzite"}, "changes": {"from": "AlN with Sc on 33.3% of the cation sites, stress-free", "the layered hexagonal (held flat) phase's energy over the wurtzite phase's, in meV per formula unit": {"r²SCAN+rVV10": -57.8, "r²SCAN": -58.4, "PBEsol": -48.8, "HSE06": -55.6, "methods_agree_on_the_sign": "yes among these, but the wurtzite phase isn't kept in LDA"}, "the rock salt phase's energy over the wurtzite phase's, in meV per formula unit": {"r²SCAN+rVV10": -101.5, "r²SCAN": -101.0, "PBEsol": -85.3, "HSE06": -91.0, "methods_agree_on_the_sign": "yes among these, but the wurtzite phase isn't kept in LDA"}, "the zinc blende phase's energy over the wurtzite phase's, in meV per formula unit": {"r²SCAN+rVV10": 17.8, "r²SCAN": 16.5, "PBEsol": 18.7, "HSE06": 15.7, "methods_agree_on_the_sign": "yes among these, but the wurtzite phase isn't kept in LDA"}, "the wurtzite phase's gap, in eV": {"r²SCAN+rVV10": -1.49, "r²SCAN": -1.53, "PBEsol": -1.3, "HSE06": -1.51, "methods_agree_on_the_sign": "yes among these, but the wurtzite phase isn't kept in LDA"}, "the wurtzite phase's last filled and first empty levels, in eV": {"HSE06": [0.56, -0.94]}}, "phases": {"wurtzite": {"search": "PET-MAD relaxed 51 starts, of which 51 kept this phase, and r²SCAN+rVV10 refined 2.", "r²SCAN+rVV10": {"a_A": 3.324, "c_A": 4.922, "c_over_a": 1.481, "mean_u": 0.4055, "least_and_most_buckling_of_a_column_A": [0.28, 0.6], "volume_per_cation_site_A3": 23.55, "by_element": {"Al": {"coordination": 3.9, "bond_A": 1.906, "bader_charge_e": 2.49}, "Sc": {"coordination": 4.0, "bond_A": 2.082, "bader_charge_e": 1.88}, "Ti": {"coordination": 3.9, "bond_A": 1.935, "bader_charge_e": 2.03}, "Mg": {"coordination": 3.9, "bond_A": 2.075, "bader_charge_e": 1.7}, "N": {"coordination": 3.7, "bond_A": 1.962, "bader_charge_e": -2.18}}}, "r²SCAN": {"a_A": 3.323, "c_A": 4.957}, "PBEsol": {"a_A": 3.354, "c_A": 4.789}, "gap_eV": {"r²SCAN+rVV10": 2.21, "r²SCAN": 2.22, "PBEsol": 1.89, "HSE06": 3.07}}, "layered hexagonal (held flat)": {"r²SCAN+rVV10": {"a_A": 3.466, "c_A": 4.309, "c_over_a": 1.243, "mean_u": 0.5, "least_and_most_buckling_of_a_column_A": [0.0, 0.0], "volume_per_cation_site_A3": 22.41, "by_element": {"Al": {"coordination": 4.5, "bond_A": 1.977, "bader_charge_e": 2.51}, "Sc": {"coordination": 4.9, "bond_A": 2.116, "bader_charge_e": 1.88}, "Ti": {"coordination": 4.8, "bond_A": 2.002, "bader_charge_e": 2.06}, "Mg": {"coordination": 4.8, "bond_A": 2.119, "bader_charge_e": 1.7}, "N": {"coordination": 4.5, "bond_A": 2.03, "bader_charge_e": -2.19}}}, "r²SCAN": {"a_A": 3.471, "c_A": 4.316}, "PBEsol": {"a_A": 3.469, "c_A": 4.295}, "LDA": {"a_A": 3.441, "c_A": 4.256}, "gap_eV": {"r²SCAN+rVV10": 1.06, "r²SCAN": 1.07, "PBEsol": 0.76, "LDA": 0.71, "HSE06": 1.85}, "last_filled_and_first_empty_levels'_shifts_from_the_wurtzite_phase_eV": {"HSE06": [0.83, -0.39]}}, "rock salt": {"search": "PET-MAD relaxed 51 starts, of which 51 kept this phase, and r²SCAN+rVV10 refined 2.", "r²SCAN+rVV10": {"a_A": 4.25, "volume_per_cation_site_A3": 19.19, "by_element": {"Al": {"coordination": 5.8, "bond_A": 2.075, "bader_charge_e": 2.52}, "Sc": {"coordination": 5.9, "bond_A": 2.169, "bader_charge_e": 1.89}, "Mg": {"coordination": 5.9, "bond_A": 2.176, "bader_charge_e": 1.71}, "Ti": {"coordination": 5.8, "bond_A": 2.077, "bader_charge_e": 2.08}, "N": {"coordination": 5.7, "bond_A": 2.11, "bader_charge_e": -2.2}}}, "r²SCAN": {"a_A": 4.256}, "PBEsol": {"a_A": 4.245}, "LDA": {"a_A": 4.209}, "gap_eV": {"r²SCAN+rVV10": 0.91, "r²SCAN": 0.94, "PBEsol": 0.56, "LDA": 0.5, "HSE06": 1.65}, "last_filled_and_first_empty_levels'_shifts_from_the_wurtzite_phase_eV": {"HSE06": [0.72, -0.7]}}, "zinc blende": {"search": "PET-MAD relaxed 51 starts, of which 51 kept this phase, and r²SCAN+rVV10 refined 2.", "r²SCAN+rVV10": {"a_A": 4.577, "volume_per_cation_site_A3": 23.97, "by_element": {"Al": {"coordination": 4.0, "bond_A": 1.914, "bader_charge_e": 2.48}, "Sc": {"coordination": 3.9, "bond_A": 2.073, "bader_charge_e": 1.86}, "Mg": {"coordination": 4.0, "bond_A": 2.081, "bader_charge_e": 1.69}, "Ti": {"coordination": 3.9, "bond_A": 1.923, "bader_charge_e": 2.01}, "N": {"coordination": 3.8, "bond_A": 1.965, "bader_charge_e": -2.17}}}, "r²SCAN": {"a_A": 4.584}, "PBEsol": {"a_A": 4.576}, "LDA": {"a_A": 4.538}, "gap_eV": {"r²SCAN+rVV10": 2.4, "r²SCAN": 2.43, "PBEsol": 2.04, "LDA": 2.03, "HSE06": 3.13}, "last_filled_and_first_empty_levels'_shifts_from_the_wurtzite_phase_eV": {"HSE06": [-0.05, 0.01]}}}, "r²SCAN+rVV10_structure_of_the_wurtzite_phase": {"cell_A": [[9.971, 0.0, 0.0], [0.0, 11.514, 0.0], [0.0, 0.0, 9.844]], "fractional_positions": {"Al": "0.0009 0.0080 0.0049; 0.1655 0.2405 0.0061; 0.9949 0.1586 0.2507; 0.9939 0.0042 0.5038; 0.9933 0.1614 0.7567; 0.1590 0.9274 0.2574; 0.9922 0.4975 0.5104; 0.9980 0.6751 0.7448; 0.1608 0.9229 0.7527; 0.3365 0.1684 0.2600; 0.5076 0.4086 0.2624; 0.5142 0.2501 0.5021; 0.3415 0.4967 0.0121; 0.4996 0.7502 0.0006; 0.5095 0.9191 0.2582; 0.5081 0.7497 0.5039; 0.5039 0.9165 0.7510; 0.8361 0.2415 0.0023; 0.6686 0.1622 0.2577; 0.8288 0.2457 0.5046; 0.6725 0.1595 0.7534; 0.8358 0.9226 0.2598; 0.6722 0.5005 0.5030; 0.8379 0.9253 0.7507", "Sc": "0.1598 0.4096 0.2371; 0.9950 0.4985 0.9859; 0.1624 0.7574 0.9999; 0.1583 0.7566 0.4913; 0.3318 0.9994 0.0051; 0.5008 0.2525 0.9999; 0.3391 0.9964 0.4846; 0.3335 0.1620 0.7360; 0.5015 0.4143 0.7390; 0.3384 0.6750 0.2424; 0.3312 0.4966 0.4808; 0.3317 0.6705 0.7457; 0.6693 0.9991 0.9915; 0.8295 0.4084 0.2547; 0.8340 0.7597 0.9911; 0.6679 0.6683 0.2515", "Ti": "0.1550 0.2483 0.4946; 0.1648 0.4113 0.7550; 0.8328 0.4067 0.7441; 0.6716 0.6735 0.7463", "Mg": "0.9939 0.6702 0.2574; 0.6728 0.0000 0.5016; 0.6610 0.4982 0.9961; 0.8324 0.7553 0.4990", "N": "0.9992 0.0034 0.1964; 0.1650 0.2304 0.2024; 0.9907 0.1679 0.4461; 0.1438 0.4078 0.4543; 0.0009 0.0063 0.6968; 0.1459 0.2506 0.6923; 0.0022 0.1700 0.9481; 0.1802 0.4062 0.9555; 0.9928 0.4990 0.1912; 0.1660 0.7683 0.2145; 0.9979 0.6509 0.4715; 0.1521 0.9340 0.4472; 0.0012 0.4996 0.7154; 0.1566 0.7613 0.7118; 0.0001 0.6670 0.9366; 0.1542 0.9306 0.9445; 0.3375 0.0052 0.2261; 0.5003 0.2466 0.2151; 0.3357 0.1856 0.4610; 0.5156 0.4115 0.4629; 0.3341 0.9861 0.7027; 0.5170 0.2393 0.6968; 0.3229 0.1707 0.9459; 0.4872 0.4204 0.9434; 0.3455 0.4887 0.2146; 0.5043 0.7667 0.1900; 0.3441 0.6727 0.4631; 0.5081 0.9025 0.4467; 0.3153 0.4921 0.6950; 0.5110 0.7569 0.6978; 0.3404 0.6579 0.9673; 0.4949 0.9042 0.9413; 0.6671 0.0034 0.2078; 0.8342 0.2332 0.1941; 0.6705 0.1767 0.4472; 0.8339 0.4117 0.4747; 0.6681 0.9987 0.7184; 0.8343 0.2387 0.6974; 0.6779 0.1729 0.9434; 0.8287 0.3974 0.9335; 0.6573 0.4904 0.2064; 0.8307 0.7669 0.2012; 0.6590 0.6583 0.4647; 0.8469 0.9253 0.4481; 0.6809 0.5043 0.7010; 0.8345 0.7592 0.7195; 0.6550 0.6718 0.9390; 0.8509 0.9321 0.9410"}}, "notes_on_the_results": {"doubts": ["In LDA, the wurtzite phase flattened into the non-polar layered structure. It ended with a mean buckling of 0.04 Å, 23 columns flat, and its atoms 0.11 Å rms sideways from their sites."]}, "run_times": ["one phase's search with PET-MAD, and its r²SCAN+rVV10 relaxations in our DFT code, 6 runs (96 atoms): 85 to 358 s each on 8 vCPUs (AMD EPYC, Intel Xeon).", "one route's r²SCAN+rVV10 relaxations and elastic bands in our DFT code, with starts and steps from PET-MAD (96 atoms): 2,304 s on 8 vCPUs (Intel Xeon).", "r²SCAN+rVV10 single points in our DFT code, with a search for lower electronic states and Bader charges (96 atoms): 2,555 s on 8 vCPUs (Intel Xeon).", "the phases, bands and saddle relaxed again in r²SCAN, in our DFT code, with steps from PET-MAD (96 atoms): 640 s on 8 vCPUs (AMD EPYC).", "r²SCAN single points in our DFT code, with a search for lower electronic states (96 atoms): 328 s on 8 vCPUs (AMD EPYC).", "the phases, bands and saddle relaxed again in PBEsol, in our DFT code, with steps from PET-MAD (96 atoms): 279 s on 8 vCPUs (AMD EPYC).", "PBEsol single points in our DFT code, with a search for lower electronic states (96 atoms): 123 s on 8 vCPUs (AMD EPYC).", "the phases, bands and saddle relaxed again in LDA, in our DFT code, with steps from PET-MAD (96 atoms): 287 s on 8 vCPUs (Intel Xeon).", "LDA single points in our DFT code, with a search for lower electronic states (96 atoms): 156 s on 8 vCPUs (Intel Xeon).", "HSE06 single points in our DFT code, with a search for lower electronic states (96 atoms): 76 s on one H100."]}